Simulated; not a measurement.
{"material": "amorphous SiO₂/largely crystalline HfO₂ with an oxide layer of 75% Nb and 25% Mo", "family": "dipole layers between amorphous silica and largely crystalline hafnia", "design": {"dopant": "Mo", "codopant": "Nb", "share": 75}, "added_cations_1e14_per_cm2": {"Mo": 1.81, "Nb": 5.44}, "method": "Learned potentials made this structure. NEP89 quenched the two films, and PET-MAD relaxed them, and then, with every mass set to 25 u, melted the middle of the stack at 5000 K, held it at 3200 K for 4.5 ps, cooled it to 1400 K in 9 ps and then to 100 K, and relaxed it. r²SCAN at 500 eV (PAW, Γ point, dipole correction) then relaxed it for up to 12 steps, towards 0.12 eV/Å. Atoms tagged 0 stayed where the potentials put them, and those tagged 2 moved as one body. The undoped stacks' and crystalline oxides' values were calculated beforehand in the DFT code, with the same PAW files. A threshold shift is the vacuum step of a blank, which is the same stack with a layer of HfO₂, less this stack's.", "check_against_measurements": "This method missed its check: for six elements, differences between mean shifts were 0.32 V off, where 0.25 was allowed and predicting no change gives 0.44. That supports a large change's direction, and not its size. The other quantities are unchecked. No measured shift was compared for Mo. No measured shift was compared for Nb.", "limits": "There is no silicon channel, gate metal or fixed charge, and the layer was put at the interface by hand. The potentials have no explicit long-range electrostatics. PET-MAD's energies favour large dipoles more than r²SCAN's do, so it probably exaggerates differences between layers. The slab's free faces can set its gap. The melt's height is fixed by an assumed volume for each oxide, which the added thickness mostly repeats.", "note": "This is one small glass. Its step scatters from glass to glass by 0.6 to 1.2 V, depending on the layer, so only the mean of many is a prediction. A state's shares are as the DFT code divides it among the atoms, and another division would give other shares.", "zero_of_the_shifts": "The blank only adds HfO₂ to HfO₂, which should shift nothing, yet its vacuum step lies 0.26 ± 0.05 V from that of the stack with no layer, for an unknown cause. So the zero of these shifts is unsure by about that much, and those from the blank were mostly more negative than the measured ones. This layer's mean shift is negative from the blank and positive from the stack with no layer, so the calculation doesn't show which way it moves a threshold.", "threshold_shift_of_all_cells_V": {"mean": -0.178, "standard_error": 0.065, "cells": 124, "mean_from_the_stack_with_no_layer": 0.084}, "r2SCAN": {"vacuum_step_hafnia_less_silica_eV": -1.277, "slab_gap_eV": 2.4, "highest_filled_state_shares": {"O": 0.95, "Si": 0.0, "Hf": 0.05, "Nb": 0.0, "Mo": 0.0}, "lowest_empty_state_shares": {"O": 0.38, "Si": 0.01, "Hf": 0.01, "Nb": 0.15, "Mo": 0.46}, "threshold_shift_V": 0.25, "largest_force_left_eV_per_angstrom": 0.118, "dopants": {"Mo": {"effective_coordination_number": 4.14, "oxygen_bond_angstrom": 1.799, "share_of_its_oxygens_on_Si": 0.11, "share_of_its_oxygens_on_Hf": 0.44}, "Nb": {"effective_coordination_number": 5.11, "oxygen_bond_angstrom": 1.95, "share_of_its_oxygens_on_Si": 0.26, "share_of_its_oxygens_on_Hf": 0.41}}, "Si_O_Si_bridges": 44, "oxygens_on_one_Si": 8, "O_O_bonds": 0}, "structure_from_the_learned_potentials": {"cell_angstrom": [10.5, 10.5, 30.0], "elements": "O Si O Si O O O O O O Si O Si O O O O Si O Si O O O Si O O Si O O O O Si Si Si O O Si O Si O O O O O O O Si Si Si O Si O Si Si O Si O O O O Si O Si Si O O O O O O Si O O Hf O O O O O O O Hf O O Hf O O Hf Hf Hf Hf O O O O O Hf O O O O O Hf O Hf Hf Hf O Hf O Hf Hf O O O Hf O Hf Hf O O O O Hf O O O O O O Hf O O Hf O O Hf O O Hf Hf O O O O O O O O O O Nb Nb Mo O O Nb Nb O O O Mo O O Nb O O O O O O O Nb", "tags": "10001100010110110101101110011001111100011100111000100111100001000000010011211212221112221112221121211221212112211211211221221222211222112112221111111111111111111111111111111", "positions_angstrom": [[1.652, 3.05, 10.304], [8.499, 0.38, 6.444], [6.005, 5.307, 8.037], [9.253, 5.872, 6.979], [6.212, 2.365, 11.943], [6.922, 3.973, 9.984], [2.183, 1.842, 8.225], [8.112, 10.235, 7.888], [0.698, 2.908, 6.305], [5.989, 9.197, 9.527], [9.8, 2.844, 7.152], [4.878, 8.183, 11.808], [1.049, 1.866, 9.352], [5.594, 0.103, 7.418], [3.529, 3.486, 12.154], [8.564, 1.174, 11.597], [1.512, 9.627, 7.894], [5.236, 9.502, 10.951], [10.091, 1.973, 8.488], [9.367, 6.432, 9.854], [4.283, 3.93, 9.675], [7.318, 10.379, 5.432], [6.785, 1.138, 9.631], [2.997, 3.928, 10.67], [6.326, 10.298, 11.838], [7.854, 5.862, 6.147], [1.434, 7.113, 6.13], [10.078, 0.639, 13.73], [2.494, 8.565, 9.898], [1.994, 0.681, 5.865], [9.397, 4.352, 7.518], [1.382, 6.268, 11.605], [9.186, 1.742, 12.98], [0.514, 3.926, 13.537], [0.197, 6.977, 10.665], [3.866, 10.421, 10.814], [5.011, 2.874, 6.23], [5.503, 6.865, 5.929], [4.252, 7.87, 5.937], [1.19, 0.493, 10.195], [1.686, 9.776, 12.302], [10.132, 2.983, 12.586], [9.069, 6.907, 8.243], [4.816, 9.271, 5.221], [9.376, 4.799, 10.214], [2.399, 5.439, 10.663], [6.809, 3.271, 13.154], [2.5, 8.381, 8.286], [2.096, 2.129, 6.621], [8.59, 2.023, 6.422], [2.291, 9.958, 10.794], [5.71, 4.23, 5.648], [5.738, 3.947, 8.913], [7.868, 4.927, 10.889], [7.553, 4.55, 12.434], [6.984, 1.14, 11.236], [0.722, 5.301, 12.743], [1.685, 7.072, 7.75], [0.053, 6.23, 6.012], [9.991, 10.393, 6.138], [1.025, 9.971, 6.364], [5.592, 3.614, 14.14], [6.66, 10.376, 8.6], [6.28, 5.552, 6.436], [3.852, 8.416, 7.404], [5.303, 1.534, 5.347], [3.381, 3.003, 6.195], [5.571, 2.79, 7.774], [1.128, 8.597, 5.535], [10.076, 4.274, 14.889], [5.718, 0.02, 5.795], [2.946, 6.941, 5.444], [0.984, 7.92, 20.775], [8.016, 9.441, 19.341], [6.352, 9.264, 22.959], [4.648, 2.68, 20.852], [1.042, 5.408, 21.081], [6.349, 4.017, 22.96], [2.8, 8.237, 19.107], [8.102, 3.691, 24.771], [8.101, 8.942, 24.772], [4.599, 5.131, 23.254], [6.339, 0.128, 19.174], [1.062, 0.146, 21.085], [1.113, 9.432, 19.368], [9.85, 9.265, 22.956], [1.108, 1.249, 24.719], [8.1, 10.38, 23.246], [1.167, 4.105, 19.483], [2.866, 1.573, 20.641], [9.853, 1.493, 20.671], [9.853, 1.29, 22.765], [4.602, 1.249, 24.718], [2.848, 4.018, 22.961], [9.742, 0.109, 19.184], [10.306, 8.728, 14.905], [4.602, 10.379, 23.247], [4.577, 0.159, 21.066], [1.099, 3.689, 24.779], [9.793, 5.406, 19.057], [9.772, 2.977, 19.252], [6.351, 6.541, 22.769], [2.85, 7.795, 24.35], [8.198, 5.333, 21.101], [2.85, 2.542, 24.346], [6.29, 6.807, 20.608], [9.851, 2.544, 24.347], [8.0, 9.071, 17.008], [4.477, 9.464, 19.331], [1.096, 8.942, 24.773], [1.1, 5.129, 23.253], [9.813, 6.756, 20.561], [3.848, 1.01, 13.64], [2.853, 1.295, 22.758], [8.069, 0.142, 21.093], [2.826, 6.843, 20.614], [4.596, 3.689, 24.774], [5.957, 8.26, 16.599], [4.603, 4.154, 19.411], [9.854, 4.014, 22.96], [8.094, 1.252, 24.716], [1.112, 2.652, 20.907], [1.107, 6.501, 24.722], [1.099, 10.381, 23.245], [8.028, 7.923, 20.708], [2.855, 6.545, 22.766], [2.849, 9.269, 22.964], [9.85, 6.541, 22.769], [8.102, 6.501, 24.724], [6.475, 6.411, 15.904], [6.342, 1.51, 20.657], [6.349, 1.291, 22.76], [4.602, 8.938, 24.772], [6.352, 7.793, 24.351], [2.878, 2.982, 19.125], [8.417, 4.078, 17.265], [9.851, 7.797, 24.348], [4.63, 5.42, 21.077], [9.737, 8.088, 18.824], [6.349, 2.544, 24.344], [8.102, 5.131, 23.251], [4.601, 6.498, 24.728], [4.514, 9.716, 17.182], [4.623, 7.957, 20.789], [2.854, 5.433, 19.212], [0.856, 4.128, 17.329], [3.511, 4.509, 15.221], [9.892, 6.55, 16.5], [7.959, 2.348, 13.877], [4.612, 6.417, 14.061], [2.718, 8.89, 14.584], [1.03, 9.949, 14.115], [8.087, 4.03, 19.57], [4.8, 5.5, 16.0], [0.781, 9.374, 17.295], [6.514, 2.956, 19.148], [3.707, 2.84, 13.962], [3.819, 0.073, 15.529], [4.996, 4.404, 17.362], [1.776, 3.08, 14.059], [4.159, 6.967, 16.738], [9.887, 4.745, 16.637], [6.524, 5.384, 19.255], [4.155, 1.805, 15.897], [9.818, 8.451, 16.778], [6.171, 8.13, 18.722], [7.897, 6.574, 10.635], [8.09, 2.699, 21.006], [1.859, 0.49, 15.404], [2.774, 0.221, 19.159], [2.325, 7.249, 12.489], [5.202, 9.114, 14.834], [3.899, 7.88, 13.408]]}, "structure_after_r2SCAN": {"cell_angstrom": [10.5, 10.5, 30.0], "elements": "O Si O Si O O O O O O Si O Si O O O O Si O Si O O O Si O O Si O O O O Si Si Si O O Si O Si O O O O O O O Si Si Si O Si O Si Si O Si O O O O Si O Si Si O O O O O O Si O O Hf O O O O O O O Hf O O Hf O O Hf Hf Hf Hf O O O O O Hf O O O O O Hf O Hf Hf Hf O Hf O Hf Hf O O O Hf O Hf Hf O O O O Hf O O O O O O Hf O O Hf O O Hf O O Hf Hf O O O O O O O O O O Nb Nb Mo O O Nb Nb O O O Mo O O Nb O O O O O O O Nb", "tags": "10001100010110110101101110011001111100011100111000100111100001000000010011211212221112221112221121211221212112211211211221221222211222112112221111111111111111111111111111111", "positions_angstrom": [[1.638, 3.087, 10.275], [8.499, 0.38, 6.444], [6.005, 5.307, 8.037], [9.253, 5.872, 6.979], [6.205, 2.346, 11.965], [6.905, 3.96, 9.998], [2.183, 1.842, 8.225], [8.112, 10.235, 7.888], [0.698, 2.908, 6.305], [6.002, 9.174, 9.494], [9.8, 2.844, 7.152], [4.716, 8.182, 11.648], [1.042, 1.888, 9.343], [5.594, 0.103, 7.418], [3.55, 3.48, 12.076], [8.493, 1.044, 11.608], [1.512, 9.627, 7.894], [5.172, 9.507, 10.864], [10.091, 1.973, 8.488], [9.349, 6.42, 9.842], [4.27, 3.945, 9.625], [7.318, 10.379, 5.432], [6.743, 1.128, 9.641], [2.992, 3.956, 10.613], [6.219, 10.265, 11.826], [7.854, 5.862, 6.147], [1.434, 7.113, 6.13], [10.055, 0.557, 13.689], [2.472, 8.563, 9.892], [1.994, 0.681, 5.865], [9.397, 4.352, 7.518], [1.363, 6.242, 11.555], [9.162, 1.656, 12.945], [0.485, 3.81, 13.394], [0.182, 6.962, 10.626], [3.849, 10.48, 10.66], [5.011, 2.874, 6.23], [5.503, 6.865, 5.929], [4.252, 7.87, 5.937], [1.162, 0.514, 10.18], [1.75, 9.796, 12.25], [10.108, 2.857, 12.442], [9.069, 6.907, 8.243], [4.816, 9.271, 5.221], [9.36, 4.785, 10.19], [2.429, 5.479, 10.607], [6.826, 3.259, 13.158], [2.5, 8.381, 8.286], [2.096, 2.129, 6.621], [8.59, 2.023, 6.422], [2.289, 9.988, 10.724], [5.71, 4.23, 5.648], [5.738, 3.947, 8.913], [7.865, 4.912, 10.888], [7.574, 4.531, 12.436], [6.921, 1.093, 11.249], [0.724, 5.178, 12.61], [1.685, 7.072, 7.75], [0.053, 6.23, 6.012], [9.991, 10.393, 6.138], [1.025, 9.971, 6.364], [5.597, 3.629, 14.134], [6.66, 10.376, 8.6], [6.28, 5.552, 6.436], [3.852, 8.416, 7.404], [5.303, 1.534, 5.347], [3.381, 3.003, 6.195], [5.571, 2.79, 7.774], [1.128, 8.597, 5.535], [10.012, 4.167, 14.699], [5.718, 0.02, 5.795], [2.946, 6.941, 5.444], [0.856, 7.769, 20.416], [7.896, 9.288, 19.022], [6.211, 9.116, 22.6], [4.516, 2.531, 20.505], [0.899, 5.262, 20.721], [6.209, 3.869, 22.601], [2.683, 8.083, 18.755], [7.962, 3.543, 24.412], [7.961, 8.794, 24.413], [4.459, 4.983, 22.895], [6.228, -0.023, 18.844], [0.938, -0.003, 20.726], [1.0, 9.282, 19.022], [9.71, 9.117, 22.596], [0.968, 1.101, 24.36], [7.96, 10.232, 22.886], [1.043, 3.934, 19.143], [2.734, 1.415, 20.288], [9.718, 1.342, 20.32], [9.713, 1.142, 22.405], [4.462, 1.101, 24.359], [2.707, 3.87, 22.602], [9.619, -0.049, 18.843], [10.217, 8.548, 14.606], [4.461, 10.231, 22.887], [4.441, 0.01, 20.714], [0.958, 3.541, 24.42], [9.703, 5.254, 18.65], [9.634, 2.818, 18.918], [6.21, 6.393, 22.41], [2.71, 7.647, 23.991], [8.088, 5.171, 20.721], [2.709, 2.394, 23.987], [6.17, 6.66, 20.255], [9.71, 2.396, 23.988], [7.893, 8.962, 16.673], [4.358, 9.31, 18.996], [0.956, 8.794, 24.414], [0.96, 4.981, 22.894], [9.693, 6.598, 20.199], [3.932, 0.936, 13.502], [2.712, 1.147, 22.399], [7.944, -0.006, 20.746], [2.701, 6.686, 20.257], [4.456, 3.541, 24.415], [5.921, 8.142, 16.289], [4.46, 3.994, 19.065], [9.713, 3.866, 22.601], [7.953, 1.104, 24.357], [0.978, 2.496, 20.566], [0.966, 6.353, 24.363], [0.959, 10.233, 22.886], [7.916, 7.766, 20.385], [2.715, 6.397, 22.407], [2.708, 9.121, 22.605], [9.71, 6.393, 22.41], [7.962, 6.353, 24.365], [6.476, 6.307, 15.624], [6.207, 1.363, 20.305], [6.208, 1.143, 22.401], [4.461, 8.79, 24.413], [6.211, 7.645, 23.992], [2.751, 2.819, 18.782], [8.248, 3.968, 16.991], [9.71, 7.649, 23.989], [4.49, 5.274, 20.716], [9.602, 7.925, 18.483], [6.208, 2.396, 23.985], [7.962, 4.983, 22.892], [4.46, 6.35, 24.369], [4.502, 9.628, 16.889], [4.496, 7.803, 20.443], [2.722, 5.275, 18.858], [0.763, 3.92, 17.034], [3.412, 4.502, 14.934], [9.843, 6.418, 16.208], [7.97, 2.316, 13.861], [4.637, 6.332, 13.781], [2.661, 8.809, 14.538], [0.998, 9.822, 14.011], [7.931, 3.867, 19.2], [4.801, 5.389, 15.699], [0.658, 9.255, 16.954], [6.375, 2.79, 18.784], [3.673, 2.798, 13.858], [3.759, 0.068, 15.314], [4.925, 4.263, 17.033], [1.746, 2.94, 13.906], [4.167, 6.859, 16.45], [9.777, 4.627, 16.452], [6.39, 5.228, 18.912], [4.015, 1.813, 15.768], [9.7, 8.31, 16.461], [6.093, 7.978, 18.414], [7.89, 6.559, 10.638], [7.942, 2.547, 20.653], [1.826, 0.454, 15.242], [2.655, 0.065, 18.8], [2.2, 7.244, 12.494], [5.135, 9.0, 14.555], [3.871, 7.84, 13.307]]}, "run_times": ["melt and quench of 2 cells with the learned potential PET-MAD, 64 runs (173 atoms): 2,499 to 8,274 s each on 4 vCPUs (AMD EPYC, Intel Xeon).", "r²SCAN relaxation, 127 runs (173 atoms): 129 to 1,338 s each on 16 vCPUs (AMD EPYC, Intel Xeon).", "HSE06 single point, 4 runs (173 atoms): 445 to 1,099 s each on 16 vCPUs (AMD EPYC, Intel Xeon)."]}